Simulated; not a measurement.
{"formula": "CeBi3S6", "space_group": "P2_1/m", "property": "band gap", "method": {"name": "HSE06, without phonons or spin–orbit coupling", "program": "dft", "known_error": "We have no test on such magnets, and in our tests on 44 magnetic insulators of 3d metals HSE06 missed the measured gap by 0.7 eV on average."}, "notes": ["Whether the gap is direct is judged in the zone of the magnetic cell, which is twice as large as the crystal's primitive cell and folds its bands.", "Spin–orbit coupling, which is left out, may narrow this gap.", "In our tests on 266 insulators with bismuth, it took 0.45 eV off the gap in the median, and up to 1.7.", "HSE06 with spin–orbit coupling isn't set up here for magnets.", "The remaining notes are on the crystal's structure and ground state.", "r²SCAN leaves the 4f electron of trivalent Ce at the Fermi level, which can make an insulator a metal. A partly filled 4f shell has several states in r²SCAN, and a calculation can end in one that is up to 0.1 eV per atom above the lowest.", "The ground state's band edges weren't searched for again with spin–orbit coupling, so its gap with that may be too wide. The ground state's two gaps alone don't show whether spin–orbit coupling has inverted the bands.", "r²SCAN+rVV10 can choose the wrong magnetic order, or give one to a crystal that really has none."], "caution": "The crystal's structure or ground state is in some doubt; see the notes after the results.", "structure": {"cell": {"a": 11.494, "b": 4.008, "c": 11.638, "beta": 106.33}, "sites": [["Ce", "2e", 0.0403, 0.25, 0.1888], ["Bi", "2e", 0.1544, 0.25, 0.5922], ["Bi", "2e", 0.4335, 0.25, 0.3346], ["Bi", "2e", 0.6893, 0.25, 0.9826], ["S", "2e", 0.1114, 0.25, 0.9621], ["S", "2e", 0.4081, 0.25, 0.5847], ["S", "2e", 0.4716, 0.25, 0.1171], ["S", "2e", 0.7568, 0.25, 0.7823], ["S", "2e", 0.8041, 0.25, 0.2524], ["S", "2e", 0.9282, 0.25, 0.6117]], "relaxed_in": "r²SCAN+rVV10", "starting_structure": "a calculated one from the Alexandria database"}, "values": {"band_gap_eV": 1.97, "gap_type": "indirect", "least_direct_gap_eV": 2.05, "band_gap_with_spin_orbit_eV": null}, "ground_state": {"method": "r²SCAN+rVV10", "program": "dft", "energy_above_hull_meV_per_atom": 5, "band_gap_eV": 0.62, "band_gap_with_spin_orbit_eV": 0.06, "magnetic_order": "antiferromagnetic", "kind_of_order_is_decided_in_this_method": false}, "notes_on_the_results": {"notes": ["The remaining notes are on the crystal's structure and ground state.", "The magnetic order is undecided, since the states that were compared may fill their orbitals differently.", "In its magnetic order, a distortion strains the crystal by up to 0.2% and shifts atoms by up to 0.01 Å, which is averaged out in the structure that is given."]}, "run_times": {"this_property": ["HSE06 single point with band energies, with its SCF unconverged, 3 runs (40 atoms, 4 k-points, bands at 5 k-points, spin-polarised): 5.0 to 5.7 min each on 32 vCPUs, summing to 16 min.", "PBEsol+U single point, 2 runs (40 atoms, 4 k-points, spin-polarised): 72 to 77 s each on 4 vCPUs.", "PBEsol+U single point (40 atoms, 4 k-points, spin-polarised): 4.6 min on 16 vCPUs (AMD EPYC).", "PBEsol+U search for the lowest filling of the orbitals (40 atoms, 4 k-points, spin-polarised, light settings): 6.0 min on 4 vCPUs (Intel Xeon Platinum 8124M).", "HSE06 single point with band energies (40 atoms, 4 k-points, bands at 5 k-points, spin-polarised): 29 min on 32 vCPUs (AMD EPYC).", "Together these used 26 vCPU-hours."]}}